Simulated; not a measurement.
{"formula": "Sr4PdO6", "space_group": "R-3c", "property": "orbital make-up of the electronic states", "method": {"name": "r²SCAN, with Löwdin's projections of the states", "program": "our DFT code", "known_error": "In our tests on 61 crystals, our DFT code and VASP agreed within 0.05 eV on a centre and 1 point on a share nine times in ten, but another choice of orbitals often changes a share by 10 to 60% of itself, and typically moves a centre by 0.1 eV, or by 0.3 for an early metal's d and 0.7 for a metal's p."}, "notes": ["Our DFT code projects the states on free atoms' orbitals, made orthogonal by Löwdin's method, and our own script averages over energy, so counts and shares are approximate.", "A shell's centre is the mean energy of the middle 80% of its filled states, over all its element's atoms, and its marks are the means around their 10% and 90% points. Its count includes its share of the bonds, so a formally empty shell has one too.", "What a shell has below the lowest energy that is counted, as in the 2s bands of N, O and F, is left out, so its count can be short.", "Energies are from the valence-band top, and states are counted down to −12 eV. A shell may have gaps between its marks, so its centre is a mean and needn't be a level. Weight in a distant band can pull a mark far out, and the centre too.", "The shares of the highest filled and the lowest empty state are means over any states that are degenerate with them. Those within 0.3 eV can differ, since a flatter band nearby can outweigh that state.", "The rest of the states lies in shells that aren't named, such as most elements' outer s, or in no orbital, as between the atoms. Most metals' empty p shells aren't projected on, so their neighbours' counts and shares take in part of that weight.", "The empty d shell of Sr is projected on for the shares, and not for the counts.", "The d shell of Sr is wide enough to take in part of the neighbours' states, so its weight in the filled states can be too high.", "The remaining notes are on the crystal's structure and ground state.", "In our tests on compounds of Rh, Ir, Pd, Pt or Au with oxygen or a halogen, the gap in r²SCAN was typically 30 to 50% narrower than HSE06's, which may itself be too wide."], "values": {"filled_shells": {"Pd 4d": {"electrons_per_atom": 7.9, "centre_eV": -3.67, "lower_mark_eV": -4.8, "upper_mark_eV": -0.4}, "O 2p": {"electrons_per_atom": 5.2, "centre_eV": -1.84, "lower_mark_eV": -4.2, "upper_mark_eV": -0.6}}, "shares_within_0.3_eV_of_the_valence_band_top_percent": {"O 2p": 68, "Pd 4d": 26, "Sr 4d": 3, "the rest": 3}, "shares_within_0.3_eV_of_the_conduction_band_bottom_percent": {"O 2p": 47, "Pd 4d": 39, "Sr 4d": 7, "the rest": 7}, "shares_of_the_highest_filled_state_percent": {"O 2p": 74, "Pd 4d": 22, "Sr 4d": 1, "the rest": 3}, "shares_of_the_lowest_empty_state_percent": {"O 2p": 44, "Pd 4d": 42, "Sr 4d": 8, "the rest": 7}}, "structure": {"cell": {"a": 9.725, "c": 11.901}, "sites": [["Sr", "6a", 0, 0, 0.25], ["Sr", "18e", 0.3696, 0, 0.25], ["Pd", "6b", 0, 0, 0], ["O", "36f", 0.0271, 0.1848, 0.4004]], "relaxed_in": "r²SCAN", "starting_structure": "a calculated one from the Materials Project"}, "ground_state": {"method": "r²SCAN", "program": "our DFT code", "energy_above_hull_meV_per_atom": 0, "magnetic_order": "none"}, "run_times": {"this_property": ["Our DFT code, r²SCAN single point with density of states, 2 runs (22 atoms, 4×4×4 k-mesh, 8×8×8 k-mesh for the density of states): 29 to 30 s each on 16 vCPUs (AMD EPYC).", "Of these, the runs added for the analysis of the shells used 8.0 vCPU-minutes.", "Of these, the runs added for the analysis of the band edges used 7.7 vCPU-minutes."]}}